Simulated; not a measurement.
{"formula": "Ac3N3Br", "space_group": "R-3", "property": "relaxed structure and formation energy", "method": {"name": "r²SCAN+rVV10", "program": "dft", "known_error": "On compounds with a large volume per atom in our tests, it missed measured formation enthalpies by 0.06 eV per atom and volumes by 1.7% on average."}, "notes": ["A learned potential took the relaxation's first steps, and DFT finished it. No distortion of lower symmetry was looked for, except any that an order of spins or orbitals brings, so the crystal may be unstable against one.", "The values with spin–orbit coupling rest on a further run, with no atom moved and the spins started along c. All the others leave it out.", "The hull is built from a list of measured and predicted phases of these elements, in the same method. Most of those were relaxed by a learned potential and then loosely by DFT, which in a few left the potential's cell as it was.", "The states at the Fermi level are averaged over about 0.1 eV.", "The formation energy is relative to fcc Ac, N₂ molecules and solid Br₂.", "Our list of phases has no other structure of this formula, so none was compared.", "Actinium has no stable isotope, so this crystal is radioactive."], "caution": "Some of these results are doubtful; see the notes after them.", "values": {"formation_energy_eV_per_atom": -1.459, "energy_above_hull_meV_per_atom": 95, "cohesive_energy_eV_per_atom": 5.37, "band_gap_eV": 0.0, "states_at_fermi_level_per_eV_per_atom": 0.31, "unenhanced_sommerfeld_coefficient_mJ_per_K2_per_mol_of_atoms": 0.74, "density_g_per_cm3": 7.22, "volume_Å3_per_atom": 26.37, "magnetic_order": "ferromagnetic", "kind_of_order_is_decided_in_this_method": false, "net_moment_μB_per_formula_unit": 0.16, "formation_energy_with_spin_orbit_eV_per_atom": -1.468, "band_gap_with_spin_orbit_eV": 0.0, "states_at_fermi_level_with_spin_orbit_per_eV_per_atom": 0.32, "dimensions_of_bonding": 3, "is_polar": false, "nearest_neighbours_Å": {"Ac–N": 2.47, "Ac–Br": 3.46}, "neighbours": {"Ac": "4 N at 2.47 to 2.52 Å and 2 Br at 3.46 and 3.47 Å [distorted AcN₄Br₂ trigonal prism]", "N": "4 Ac at 2.47 to 2.52 Å", "Br": "6 Ac (3 at 3.46 and 3 at 3.47 Å)"}, "shortest_distances_of_other_pairs_Å": {"Ac–Ac": 3.86}, "lowest_mixture_of_other_formulas": [{"formula": "AcN", "space_group": "Fm-3m", "share_of_atoms": 0.571, "formation_energy_eV_per_atom": -1.354, "structure_is_by_analogy": true}, {"formula": "Ac2NBr3", "space_group": "Ibam", "share_of_atoms": 0.286, "formation_energy_eV_per_atom": -2.221, "structure_is_by_analogy": true}, {"formula": "AcN2", "space_group": "C2/c", "share_of_atoms": 0.143, "formation_energy_eV_per_atom": -1.023, "structure_is_from": "Alexandria"}], "energy_above_that_mixture_meV_per_atom": 95}, "structure": {"cell": {"a": 7.31, "c": 23.937}, "sites": [["Ac", "18f", 0.0011, 0.3396, 0.3962], ["N", "18f", 0.0015, 0.3306, 0.6243], ["Br", "6c", 0, 0, 0.1667]], "relaxed_in": "r²SCAN+rVV10", "before_relaxation": {"source": "a calculated one from the Alexandria database", "space_group": "R-3", "cell": {"a": 7.337, "c": 24.524}, "sites": [["Ac", "18f", 0.0013, 0.3401, 0.3947], ["N", "18f", 0.0018, 0.3301, 0.6252], ["Br", "6c", 0, 0, 0.1668]]}}, "notes_on_the_results": {"notes": ["Through its 4 N and 2 Br, Ac shares edges with 8 Ac, and corners with 6 Ac (Ac–N/Br–Ac 106 to 179°).", "The magnetic order is undecided, since the lowest states are too close to rank with confidence. DFT often gives a metal weak moments that the real one lacks, so this one's may not be real."]}, "run_times": {"relaxation_and_ground_state": ["The learned potential PET-MAD, first guess at the structure, which DFT may not use (14 atoms): 14 s on 4 vCPUs (AMD EPYC).", "r²SCAN+rVV10 single point (14 atoms, 25 k-points, spin-polarised): 52 s on 4 vCPUs (AMD EPYC).", "r²SCAN+rVV10 single point, 12 runs: from 7 s (14 atoms, 100 k-points, light settings) to 5.4 min (14 atoms, 100 k-points, spin-polarised, light settings) on 16 vCPUs, summing to 13 min.", "r²SCAN+rVV10 relaxation (14 atoms, 100 k-points, spin-polarised, 8 steps): 3.2 min on 16 vCPUs (AMD EPYC).", "r²SCAN+rVV10 single point with band energies (14 atoms, 245 k-points, bands at 112 k-points, spin-polarised): 90 s on 16 vCPUs (Intel Xeon).", "r²SCAN+rVV10 single point with density of states, 2 runs (14 atoms, 4×4×4 k-mesh, 8×8×8 k-mesh for the density of states, spin-polarised): 35 s to 1.9 min each on 16 vCPUs (AMD EPYC).", "r²SCAN+rVV10+SOC single point with density of states (14 atoms, 4×4×4 k-mesh, 8×8×8 k-mesh for the density of states): 3.0 min on 16 vCPUs (AMD EPYC).", "Together these used 6.3 vCPU-hours."]}}